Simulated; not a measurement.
{"formula": "Na4Mn3TiS8", "space_group": "R-3m", "property": "band gap", "method": {"name": "HSE06, without phonons or spin–orbit coupling", "program": "dft", "known_error": "In our tests HSE06 left no gap in two magnets that are measured to have one of about 1 eV or more."}, "notes": ["The calculation keeps the crystal's symmetry, so it could miss a gap that needs orbitals or charges to order, or atoms to pair.", "The remaining notes are on the crystal's structure and ground state.", "Without a U, r²SCAN can turn an insulating sulfide or selenide with moments into a metal, as r²SCAN did GaV₄S₈ in our tests, though most such metals had no gap in HSE06 either.", "r²SCAN can give a metal moments that are too large, or that the real one lacks, and can choose the wrong order."], "caution": "The crystal's structure or ground state is in some doubt; see the notes after the results.", "values": {"band_gap_eV": 0.0}, "structure": {"cell": {"a": 7.274, "c": 19.513}, "sites": [["Na", "3a", 0, 0, 0], ["Na", "9e", 0.5, 0, 0], ["Mn", "9d", 0.5, 0, 0.5], ["Ti", "3b", 0, 0, 0.5], ["S", "6c", 0, 0, 0.2331], ["S", "18h", 0.1627, 0.8373, 0.5699]], "relaxed_in": "r²SCAN", "starting_structure": "a calculated one from the Alexandria database"}, "ground_state": {"method": "r²SCAN", "program": "dft", "energy_above_hull_meV_per_atom": 14, "band_gap_eV": 0.0, "magnetic_order": "ferrimagnetic", "kind_of_order_is_decided_in_this_method": false}, "notes_on_the_results": {"notes": ["It isn't counted as a half-metal in HSE06: the minority spin has a gap of 0.87 eV, but the Fermi level lies at or beyond its lower edge.", "The remaining notes are on the crystal's structure and ground state.", "The magnetic order is undecided, since the lowest states are too close to rank with confidence.", "In its magnetic order, a distortion strains the crystal by up to 2.0% and shifts atoms by up to 0.07 Å, which is averaged out in the structure that is given."]}, "run_times": {"this_property": ["HSE06 single point with band energies (16 atoms, 60 k-points, bands at 8 k-points, spin-polarised): 3.8 min on 16 vCPUs (Intel Xeon).", "HSE06 single point with band energies (16 atoms, 60 k-points, bands at 8 k-points, spin-polarised): 81 s on 32 vCPUs (Intel Xeon).", "PBEsol+U single point, 2 runs (16 atoms, 2×2×2 k-mesh, spin-polarised): 11 s each on 4 vCPUs (Intel Xeon).", "PBEsol+U search for the lowest filling of the orbitals (16 atoms, 2×2×2 k-mesh, spin-polarised, light settings): 16 s on 4 vCPUs (Intel Xeon).", "Together these used 1.8 vCPU-hours."]}}